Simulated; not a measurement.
{"formula": "K6Yb3P5S20", "space_group": "C2/c", "property": "a calculation that gave no result", "of": "relaxed structure and ground state", "method": {"name": "r²SCAN0", "program": "dft", "in_general": "The crystal is relaxed with density functional theory in a plane-wave PAW code, using r²SCAN0, a hybrid of r²SCAN with a quarter of exact exchange, with spin. DFT starts from a learned potential's guess (PET-MAD or PET-OMat) where that lies near the starting structure, and from the starting structure too where the guess goes far. A few collinear magnetic orders are tried wherever a moment survives, and the relaxation keeps the starting symmetry unless such an order lowers it. All this is at 0 K, for perfectly ordered crystals, without zero-point energy, spin–orbit coupling, a Hubbard U or long-range dispersion forces. Here r²SCAN relaxes each crystal first and searches its magnetic orders. r²SCAN0 then relaxes it again on a coarser k-mesh, and its energy is corrected to the usual mesh by the change that r²SCAN shows between the two. In HSE06, where we tested it, that leaves an error of about 2 meV per atom in an insulator, and up to 20 in a metal. Where both functionals give a crystal no moments and a gap of over 0.15 eV, and r²SCAN shows that the coarser mesh displaces its structure, that is corrected in the same way."}, "notes": ["Its times may leave out other runs that it had begun."], "structure": {"relaxed_in": null, "starting_structure": "a measured one from the Crystallography Open Database", "before_relaxation": {"space_group": "C2/c", "cell": {"a": 27.12, "b": 12.551, "c": 25.193, "beta": 118.94}, "sites": [["K", "8f", 0.0308, 0.1786, 0.0217], ["K", "8f", 0.0686, 0.2107, 0.2303], ["K", "8f", 0.0722, 0.2054, 0.732], ["K", "8f", 0.1682, 0.3326, 0.577], ["K", "8f", 0.1779, 0.4018, 0.3624], ["K", "8f", 0.2178, 0.2899, 0.0736], ["Yb", "8f", 0.0141, 0.4903, 0.8775], ["Yb", "8f", 0.125, 0.0062, 0.4374], ["Yb", "8f", 0.2327, 0.0302, 0.2434], ["P", "8f", 0.0674, 0.2624, 0.4078], ["P", "8f", 0.0831, 0.2621, 0.9056], ["P", "8f", 0.1267, 0.4623, 0.69], ["P", "8f", 0.1697, 0.0006, 0.5947], ["P", "8f", 0.1773, 0.0278, 0.3362], ["S", "8f", 0.021, 0.1267, 0.3848], ["S", "8f", 0.0341, 0.1338, 0.8969], ["S", "8f", 0.0454, 0.356, 0.4604], ["S", "8f", 0.0503, 0.3509, 0.332], ["S", "8f", 0.0505, 0.3483, 0.8263], ["S", "8f", 0.0679, 0.3733, 0.6204], ["S", "8f", 0.0821, 0.4445, 0.2177], ["S", "8f", 0.0863, 0.3658, 0.9706], ["S", "8f", 0.0935, 0.0479, 0.5278], ["S", "8f", 0.0951, 0.0302, 0.3158], ["S", "8f", 0.1503, 0.2248, 0.4515], ["S", "8f", 0.1599, 0.2024, 0.9277], ["S", "8f", 0.163, 0.1311, 0.1393], ["S", "8f", 0.1736, 0.4496, 0.1634], ["S", "8f", 0.1819, 0.3695, 0.7601], ["S", "8f", 0.1911, 0.1003, 0.7954], ["S", "8f", 0.1958, 0.1628, 0.3013], ["S", "8f", 0.2087, 0.1166, 0.6585], ["S", "8f", 0.2154, 0.0325, 0.0523], ["S", "8f", 0.2264, 0.0249, 0.4279]]}}, "notes_on_the_results": {"notes": ["For this cell, the hybrid's levels need more than 48 GiB of memory, and no run with more gave a result here."]}, "run_times": {"this_calculation": ["The learned potential PET-MAD, first guess at the structure, which DFT may not use (136 atoms): 44 s on 4 vCPUs (AMD EPYC).", "r²SCAN single point, with its SCF unconverged, 57 runs (136 atoms, spin-polarised): from 13 min to 1.8 h (both of those: 4 k-points, light settings) on 16 vCPUs, summing to 32 h.", "r²SCAN single point, with its SCF unconverged, 8 runs (136 atoms, spin-polarised): from 28 min (12 k-points) to 3.4 h (24 k-points) on 32 vCPUs, summing to 12 h.", "r²SCAN single point, 63 runs (136 atoms, spin-polarised): from 33 min to 4.6 h (both of those: 4 k-points, light settings) on 32 vCPUs, summing to 136 h.", "r²SCAN single point, 8 runs (136 atoms, 4 k-points, light settings): from 3.1 min to 38 min (spin-polarised) on 16 vCPUs, summing to 2.4 h.", "r²SCAN relaxation, with its SCF unconverged (136 atoms, 12 k-points, spin-polarised): 42 min on 32 vCPUs (Intel Xeon).", "r²SCAN relaxation, with its SCF unconverged (136 atoms, 3 k-points, spin-polarised): 17 min on 16 vCPUs (AMD EPYC).", "r²SCAN relaxation, 2 runs (136 atoms, spin-polarised): 3.8 h (3 k-points, 6 steps) and 8.8 h (12 k-points, 9 steps) on 32 vCPUs.", "r²SCAN single point, out of memory, 3 runs (136 atoms, spin-polarised): from 2 s to 6 s (both of those: 24 k-points) on 32 vCPUs (Intel Xeon), summing to 10 s.", "r²SCAN0 single point, with its SCF unconverged, 3 runs (136 atoms, 3 k-points, spin-polarised): 56 to 88 min each on 32 vCPUs (Intel Xeon), summing to 3.4 h.", "The DFT code, check of an input that wasn't run, unfinished, 2 runs: 87 s to 3.5 min each on 32 vCPUs.", "Together these used 5853 vCPU-hours."]}}